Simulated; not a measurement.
{"formula": "SmDyNBrCl2", "space_group": "C2/m", "property": "band gap", "method": {"name": "HSE06, without phonons or spin–orbit coupling", "program": "our DFT code", "known_error": "In our tests on six semiconductors with 4f electrons in the core, HSE06's gap was narrower than the measured one, mostly an edge of absorption, by 0.35 eV on average and by up to 0.6."}, "notes": ["Real 4f levels can lie within the gap, and absorb light below it.", "Coordinates of k are in the reciprocal axes of the conventional cell.", "The remaining notes are on the crystal's structure and ground state.", "Sm and Dy are calculated as trivalent, with their 4f electrons held in the core, so those moments and levels are left out. Their PAW files are pslibrary's, regenerated with an added f projector that was set by agreement with VASP.", "Sm's empty 4f level may really lie below the conduction band, and narrow the gap."], "caution": "The crystal's structure or ground state is in some doubt; see the notes after the results.", "values": {"band_gap_eV": 3.08, "gap_type": "indirect", "valence_top_at": "zone-boundary point k = (0.5, 0.5, 0)", "conduction_bottom_at": "zone-boundary point k = (1, 0, 0)", "least_direct_gap_eV": 3.83, "least_direct_gap_at": "zone-boundary point k = (1, 0, −0.5)"}, "structure": {"cell": {"a": 15.382, "b": 3.903, "c": 10.626, "beta": 117.94}, "sites": [["Sm", "4i", 0.1345, 0, 0.2874], ["Dy", "4i", 0.4096, 0, 0.0462], ["N", "4i", 0.4266, 0, 0.8485], ["Br", "4i", 0.3503, 0, 0.4815], ["Cl", "4i", 0.0603, 0, 0.7575], ["Cl", "4i", 0.2261, 0, 0.1087]], "relaxed_in": "r²SCAN+rVV10", "starting_structure": "a calculated one from the Open Quantum Materials Database"}, "ground_state": {"method": "r²SCAN+rVV10", "program": "our DFT code", "energy_above_hull_meV_per_atom": 0, "band_gap_eV": 2.34, "magnetic_order_without_4f_moments": "none"}, "notes_on_the_results": {"notes": ["The remaining notes are on the crystal's structure and ground state.", "The crystal's strongest bonds, judged by their lengths, formed layers before its relaxation, and now form a three-dimensional network."]}, "run_times": {"this_property": ["Our DFT code, HSE06 single point with band energies (12 atoms, 36 k-points, bands at 4 k-points): 2.6 min on 16 vCPUs (Intel Xeon)."]}}